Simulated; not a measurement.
{"reaction": "[MoO₂Cl₂(OH)(H₂O)]⁻ + e⁻ ⇌ [MoOCl₂(OH)₃]²⁻", "what": "Reduction of Mo(VI) with 2 × chloride, at a net charge of −1, to Mo(V), with no proton", "ligand": {"name": "chloride", "as_a_neutral_molecule": "HCl", "SMILES_without_its_movable_protons,_and_with_its_donors_numbered": "[Cl-:1]"}, "about": "An equilibrium in water at 25 °C and infinite dilution, of the sort that decides what wet etches, cleans and polishes dissolve and keep in solution. A complex here has one central atom, and is given in its lowest form found, with whatever number of bound waters that has. Ions and ligands are crossed to fill series, so many of these species would really precipitate, polymerise or react further, or form too slowly to be seen, and none of that is considered.", "series": ["Reduction of M(VI) with 2 × chloride, at a net charge of −1, to M(V), with no proton", "Reduction of Mo(VI) with 2 × L, at a net charge of −1, to Mo(V), with no proton", "Reduction of Mo(VI) with n × chloride, at a net charge of −1, to Mo(V), with no proton", "Reduction of Mo(VI) with 2 × chloride, at a net charge of q, to Mo(V), with no proton"], "method": {"solvent": "There are two models of the water, both inside a continuum. The fuller one gives each solute 12 explicit outer waters, beyond any that are bound to its centre. The other has no outer waters. The continuum has no hydrogen bonds, and hydrates small or highly charged ions too weakly, so without outer waters a reaction that neutralises charge is often too favourable by many powers of ten.", "structures": "The learned potential OrbMol-v2, with a cheap continuum and corrections from DFT, searched the number of bound waters, the donors, the protons' places, the shape and the conformation. The lowest forms were then relaxed in B3LYP-D4 by PySCF, in C-PCM water with SMD's radii, with def2-SVP on H to F, def2-TZVP on heavier atoms (less the main groups' f functions), and diffuse functions on N, chalcogens and halogens. They were ranked by their free energy in ωB97M-V, the main method, less 8 kJ/mol for each bound water, which is our estimate of its gain from outer waters. The lowest was given outer waters, as were any close second and any likely form with one or two more bound waters, which may last only among outer ones. The lowest of those was then taken, by that method and the potential's vibrations, or by DFT's own where those were in doubt. It's used in every method. The model with no outer waters uses the form from which that cluster was begun, which needn't be its own lowest. Except under its clusters, a species is described below as it is with no outer waters.", "outer_waters": "The learned potential searched about 250 arrangements of the outer waters on that form, and B3LYP-D4 relaxed the whole of the likeliest cluster in which the solute keeps its protons and ligands. Its vibrations are from one-sided differences of DFT's forces, less the potential's estimate of their anharmonic error. A solute X has the chemical potential of X(H₂O)₁₂, less that of (H₂O)₁₂ at a twelfth of the liquid's concentration. One minimum so stands for the liquid's many arrangements. Bound waters may come off as it relaxes, which leaves more than 12 outer ones, and those further ones are subtracted at water's own chemical potential. The solute's conformation isn't searched again among the waters, so it may keep an inner hydrogen bond that they would really open. A free ligand, or an ion with only water's ligands, usually has the mean of two or three independent searches. Any CCSD(T) value with outer waters is ωB97M-V's, plus what CCSD(T) changes in the reaction without them, in which each proton is for this counted as H₃O⁺ less H₂O. There is none if a species has another form among the waters.", "free_energies": "All methods share the terms for nuclear motion: a rigid rotor with B3LYP-D4's unscaled harmonic vibrations, from differences of its forces, with Grimme's free-rotor entropy for modes under about 100 cm⁻¹. Small imaginary wavenumbers, which waters' nearly free turns often give, count as real. The terms include the spin's multiplicity and the symmetry number, which for a complex and its clusters is that of its donors on the nearest ideal polyhedron, halved if it's chiral and its ligand isn't. A linear complex has the whole molecule's, if that is larger. Other forms, conformers and orbital degeneracy aren't counted. Solutes are at 1 mol/L, and water is the pure liquid.", "stand_ins": "So it searched again, with a closed-shell element standing in for the centre, for the forms and outer waters of [MoO₂Cl₂(OH)(H₂O)]⁻, and for the forms and outer waters of [MoOCl₂(OH)₃]²⁻. DFT relaxed both results with the real element, and the second was taken if it was clearly lower or a new form.", "energies": "Final energies are single points by PySCF, in the def2-TZVPD basis with density fitting, in SMD's continuum of water at 25 °C, with SMD18's radii for Br and I and at least 2 Å for each metal. Elements past Kr have def2's scalar-relativistic core potentials, and there is no other relativity, no spin–orbit coupling and no counterpoise correction. The second continuum is C-PCM, with 1.2 times the van der Waals radii (1.32 Å for H, and at least 2.4 Å for metals) and no surface tensions. The values in a vacuum are on the same structures. There most ions with two or more negative charges don't bind their last electrons, which only the basis holds in. Open shells are unrestricted. Several fillings of the centre's open shell were tried where its levels lie close.", "water": "With outer waters, a water molecule's chemical potential is the step from (H₂O)₁₂ to (H₂O)₁₃, by the means of about 16 searches of each. Without them, it's that of one molecule in the continuum, at 55.34 mol/L.", "protons": "With outer waters, the proton's chemical potential is calculated, as the step from (H₂O)₁₂ to H⁺(H₂O)₁₂. Without them it isn't calculated: its hydration free energy is −1112.5 kJ/mol, which Tissandier and colleagues derived from measurements (as given by Kelly, Cramer and Truhlar, J. Phys. Chem. B 111, 408).", "electrons": "The electron is at the standard hydrogen electrode, with H₂ gas at 1 bar calculated in the same method.", "properties": "Charges, spins and Wiberg's bond orders are of ωB97M-V's orbitals in SMD, in intrinsic atomic orbitals that are built on the free atoms' Hartree–Fock orbitals. The frontier levels are that calculation's too, where the lowest empty one is often a diffuse state, and the dipole is about the centre of mass.", "tests": "Of 464 species that were searched again with twice the starts, 13 came out over 14 kJ/mol lower with outer waters, which is 2.5 powers of ten in a constant, and 13 as much higher. The largest fall was 25 kJ/mol. Of 925 searches of outer waters on ions that had several, 1 ended over 25 kJ/mol above their middle one, or the lower of two. Such a stray is left out, but wouldn't be noticed in a complex with a ligand, which nearly always has only one. In 189 reactions with no outer waters, ωB97M-V/def2-QZVPPD was 2.9 kJ/mol from the main method on average (4.2% of their free energies' mean size). In 189 reactions with no outer waters, ωB97M-V by Psi4 was 0.9 kJ/mol from the main method on average (1.3% of their free energies' mean size).", "runs": "The runs below include those on rival forms, whose warnings needn't apply to the forms that are used."}, "results": [{"model": "with 12 outer waters", "equation": "[MoO₂Cl₂(OH)(H₂O)]⁻ + e⁻ ⇌ [MoOCl₂(OH)₃]²⁻", "known_error": "Against 76 potentials that were measured, or follow from measured constants, ωB97M-V's values with 12 outer waters were 0.20 V off on average (34% of their mean size), with a mean error of +0.12. The other methods' average misses were: PBE0-D3(BJ) 0.19, r²SCAN-D4 0.31, CCSD(T) 0.08 (on 12). Between like-charged cases that differ only in the ion or the ligand, the 104 changes were off by 35% of their measured mean size, and 96% of the 83 of 0.2 V or more had the right sign. Within one oxidation state, the 46 changes were off by 14% of their measured mean size, and 100% of the 35 of 0.2 V or more had the right sign. The check of ωB97M-V, whose marks were 0.3 V, 50% and 85%, was passed. For the 4 with this case's charges, the mean error was +0.44. For the 6 with this ligand, the mean error was +0.02, with a standard deviation of 0.19. Too few have this ion to give an error for those.", "scatter": "Independent searches of one solute's outer waters scatter by about 6 kJ/mol, which here is a standard deviation of about 0.08 in the value.", "standard potential against the hydrogen electrode, in V": {"ωB97M-V": 0.15, "PBE0-D3(BJ)": 0.04, "r²SCAN-D4": -0.26}, "agreement": "The 3 methods differ in sign, and span 0.41, or 273% of ωB97M-V's value. They share the structures and the model of the water, whose errors aren't in that spread."}, {"model": "with no outer waters", "equation": "[MoO₂Cl₂(OH)(H₂O)]⁻ + e⁻ ⇌ [MoOCl₂(OH)₃]²⁻", "known_error": "Against 76 potentials that were measured, or follow from measured constants, ωB97M-V's values with no outer waters were 0.47 V off on average (83% of their mean size), with a mean error of +0.43. The other methods' average misses were: PBE0-D3(BJ) 0.36, r²SCAN-D4 0.27, LC-ωPBE-D3(BJ) 0.44, CCSD(T) 0.29 (on 12). Between like-charged cases that differ only in the ion or the ligand, the 104 changes were off by 29% of their measured mean size, and 99% of the 83 of 0.2 V or more had the right sign. Within one oxidation state, the 46 changes were off by 18% of their measured mean size, and 100% of the 35 of 0.2 V or more had the right sign. The check of ωB97M-V, whose marks were 0.3 V, 50% and 85%, was missed. For the 4 with this case's charges, the mean error was +0.18. For the 6 with this ligand, the mean error was +0.51, with a standard deviation of 0.38. Too few have this ion to give an error for those.", "standard potential against the hydrogen electrode, in V": {"ωB97M-V": -0.18, "PBE0-D3(BJ)": -0.47, "r²SCAN-D4": -0.71, "LC-ωPBE-D3(BJ)": -0.28}, "agreement": "The 4 methods agree in sign, and span 0.53, or 294% of ωB97M-V's value. They share the structures and the model of the water, whose errors aren't in that spread.", "in_another_continuum": {"ωB97M-V in C-PCM": -0.21}}], "free_energy's_parts_kJ_per_mol, with H₂ as the reductant": {"ωB97M-V energy in a vacuum": 1707.2, "ωB97M-V SMD solvation": -553.7, "the protons' cited hydration": -1112.5, "B3LYP-D4 nuclear motion, with spin and symmetry": -23.8, "total with no outer waters": 17.2, "ωB97M-V change to the model with outer waters": -31.3, "total with 12 outer waters": -14.1}, "species": [{"species": "[MoO₂Cl₂(OH)(H₂O)]⁻", "spin": "singlet", "coordination_number": 6, "shape": "distorted octahedral", "opposite_each_other": ["Cl and O", "Cl and OH", "H₂O and O"], "bonds_to_the_centre": [{"donor": "Cl", "B3LYP-D4_lengths_Å": [2.429, 2.594], "ωB97M-V_bond_orders": [0.57, 0.37]}, {"donor": "O", "B3LYP-D4_lengths_Å": [1.7, 1.705], "ωB97M-V_bond_orders": [1.75, 1.74]}, {"donor": "OH", "B3LYP-D4_lengths_Å": [1.927], "ωB97M-V_bond_orders": [0.75]}, {"donor": "H₂O", "B3LYP-D4_lengths_Å": [2.435], "ωB97M-V_bond_orders": [0.15]}], "ωB97M-V_charges_e": {"Mo": 1.72, "Cl, on average": -0.61, "OH": -0.42, "O, on average": -0.58, "H₂O": 0.09}, "most_positive_proton": {"on": "O", "ωB97M-V_charge_e": 0.426, "B3LYP-D4_bond_length_Å": 0.971}, "ωB97M-V_levels_eV": {"highest filled": -9.751, "lowest empty": -0.392}, "ωB97M-V_dipole_D": 5.11, "ωB97M-V_SMD_solvation_energy_kJ_per_mol": -243.2, "B3LYP-D4_zero_point_energy_kJ_per_mol": 121.4, "symmetry_number": 0.5, "searched": {"relaxations by the learned potential": 396, "constitutions ranked by DFT": 21, "forms that DFT began to relax": 12}, "other_forms": [{"form": "[MoO₂Cl₂(OH)]⁻", "spin": "singlet", "shape": "square pyramidal", "donors": {"Cl": 2, "O": 2, "OH": 1}, "free_energy_above_it_with_no_outer_waters_kJ_per_mol": {"ωB97M-V": 1.3, "PBE0-D3(BJ)": -5.1, "r²SCAN-D4": 0.7, "LC-ωPBE-D3(BJ)": -1.5}}], "B3LYP-D4_harmonic_wavenumbers_cm⁻¹": "110 127 143 150 165 176 202 223 246 272 276 298 343 381 504 569 590 740 914 974 1581 3736 3754 3815", "B3LYP-D4_atoms_Å": "Mo 0.000 0.000 0.000; Cl -2.036 -1.208 0.545; Cl -0.627 1.364 2.116; O 1.692 0.852 0.353; O 0.638 -1.264 -0.950; O -0.735 1.069 -1.099; O 0.808 -1.382 1.835; H 1.645 1.632 0.930; H 0.576 -0.969 2.684; H 0.421 -2.271 1.872", "its_clusters_with_outer_waters": [{"hydrogen_bonds_given_to_the_outer_waters": 3, "hydrogen_bonds_taken_from_them": 8, "ωB97M-V_charge_on_them_e": -0.05, "B3LYP-D4_bonds_to_the_centre_Å": {"Cl": [2.476, 2.681], "O": [1.697, 1.73], "OH": [1.857], "H₂O": [2.339]}, "ωB97M-V_chemical_potential_less_that_with_no_outer_waters_kJ_per_mol": 19.4}], "the_first_cluster's_B3LYP-D4_atoms_Å": "Mo 0.000 0.000 0.000; Cl -0.785 -2.348 0.038; Cl -1.211 -0.068 2.391; O 0.752 1.562 0.664; O 1.008 -0.335 -1.365; O -1.434 0.605 -0.675; O 1.729 -0.978 1.234; H 1.718 1.772 0.976; H 1.734 -0.824 2.212; H 1.897 -1.944 1.106; O 2.466 -3.567 0.786; H 1.820 -4.269 0.966; H 3.267 -3.825 1.270; O 3.558 0.705 -2.211; H 2.632 0.456 -2.028; H 3.899 -0.037 -2.759; O 4.264 -0.003 0.379; H 3.429 -0.442 0.646; H 4.110 0.241 -0.565; O 1.486 -0.374 3.876; H 1.536 -1.088 4.531; H 0.528 -0.249 3.688; O 2.339 -0.990 -5.576; H 1.529 -0.988 -5.016; H 3.059 -1.233 -4.958; O 4.270 -1.617 -3.590; H 5.159 -1.998 -3.634; H 3.765 -2.158 -2.935; O 3.078 2.231 1.427; H 3.070 2.174 2.415; H 3.657 1.491 1.116; O 2.835 2.014 4.143; H 3.663 1.868 4.623; H 2.370 1.145 4.161; O 0.046 -1.012 -3.958; H -0.036 -1.963 -3.719; H 0.340 -0.609 -3.117; O 2.486 -2.694 -1.857; H 2.037 -1.842 -1.678; H 2.600 -3.092 -0.967; O -0.809 3.183 2.330; H -1.241 2.401 2.715; H -0.217 2.767 1.668; O 0.083 -3.630 -2.907; H -0.437 -3.404 -2.115; H 1.005 -3.450 -2.610"}, {"species": "[MoOCl₂(OH)₃]²⁻", "spin": "doublet", "spins_tried": ["doublet"], "ωB97M-V_⟨S²⟩": 0.757, "coordination_number": 6, "shape": "distorted octahedral", "opposite_each_other": ["Cl and OH", "Cl and OH", "O and OH"], "bonds_to_the_centre": [{"donor": "Cl", "B3LYP-D4_lengths_Å": [2.597, 2.6], "ωB97M-V_bond_orders": [0.39, 0.39]}, {"donor": "O", "B3LYP-D4_lengths_Å": [1.717], "ωB97M-V_bond_orders": [1.74]}, {"donor": "OH", "B3LYP-D4_lengths_Å": [1.966, 1.971, 2.017], "ωB97M-V_bond_orders": [0.68, 0.67, 0.59]}], "ωB97M-V_charges_e": {"Mo": 1.66, "Cl, on average": -0.71, "OH, on average": -0.53, "O": -0.67}, "ωB97M-V_spin_on_the_centre": 1.0, "most_positive_proton": {"on": "O", "ωB97M-V_charge_e": 0.384, "B3LYP-D4_bond_length_Å": 0.971}, "ωB97M-V_levels_eV": {"highest filled": -8.442, "lowest empty": 0.339}, "ωB97M-V_dipole_D": 0.95, "ωB97M-V_SMD_solvation_energy_kJ_per_mol": -797.0, "B3LYP-D4_zero_point_energy_kJ_per_mol": 114.3, "symmetry_number": 1, "searched": {"relaxations by the learned potential": 264, "constitutions ranked by DFT": 13, "forms that DFT began to relax": 14}, "other_forms": [{"form": "[MoO₂Cl₂(OH)]²⁻", "spin": "doublet", "shape": "trigonal bipyramidal", "donors": {"Cl": 2, "OH": 1, "O": 2}, "free_energy_above_it_with_no_outer_waters_kJ_per_mol": {"ωB97M-V": -9.1, "PBE0-D3(BJ)": -14.8, "r²SCAN-D4": -7.5, "LC-ωPBE-D3(BJ)": -9.5}}], "B3LYP-D4_harmonic_wavenumbers_cm⁻¹": "76 82 119 169 175 197 217 229 249 264 277 315 337 378 464 527 570 673 765 776 904 3757 3759 3825", "B3LYP-D4_atoms_Å": "Mo 0.000 0.000 0.000; Cl -2.244 1.253 -0.374; Cl 0.318 -0.935 -2.405; O 1.548 -1.085 0.557; O -0.225 0.355 1.921; O -1.245 -1.586 0.073; O 0.751 1.424 -0.597; H -1.778 -1.783 -0.709; H 1.931 -1.589 -0.179; H -1.042 0.844 2.113", "forms_compared_with_outer_waters": {"about": "Each is from its own search, and as DFT left it. Their free energies are by ωB97M-V and B3LYP-D4's vibrations, since the learned potential's were in doubt here.", "forms": [{"form": "[MoOCl₂(OH)₃]²⁻", "spin": "doublet", "shape": "octahedral", "donors": {"Cl": 2, "OH": 3, "O": 1}, "free_energy_kJ_per_mol": 0}, {"form": "[MoO₂Cl₂(OH)]²⁻", "spin": "doublet", "shape": "trigonal bipyramidal", "donors": {"Cl": 2, "OH": 1, "O": 2}, "free_energy_kJ_per_mol": 14}]}, "its_clusters_with_outer_waters": [{"hydrogen_bonds_given_to_the_outer_waters": 3, "hydrogen_bonds_taken_from_them": 11, "ωB97M-V_charge_on_them_e": -0.5, "B3LYP-D4_bonds_to_the_centre_Å": {"Cl": [2.597, 2.655], "O": [1.704], "OH": [1.958, 1.971, 2.037]}, "ωB97M-V_chemical_potential_less_that_with_no_outer_waters_kJ_per_mol": -18.9}], "the_first_cluster's_B3LYP-D4_atoms_Å": "Mo 0.000 0.000 0.000; Cl -2.522 0.225 -0.800; Cl 0.778 -0.994 -2.270; O 1.774 -0.350 0.751; O -0.569 0.495 1.821; O -0.614 -1.923 0.274; O 0.178 1.523 -0.743; H -1.174 -2.367 -0.393; H 2.360 -0.923 0.206; H -1.538 0.461 1.984; O 0.050 -0.967 4.061; H -0.137 -0.405 3.268; H 0.876 -1.439 3.794; O -1.405 0.818 -3.761; H -0.639 0.259 -3.516; H -1.959 0.770 -2.956; O 3.166 -2.404 -0.626; H 2.582 -3.008 -0.110; H 2.637 -2.192 -1.416; O 0.583 2.575 3.206; H 0.678 2.177 4.100; H 0.123 1.872 2.686; O 0.784 1.151 5.640; H 1.712 1.040 5.899; H 0.555 0.321 5.150; O -2.554 -2.855 -1.613; H -2.803 -1.916 -1.493; H -3.245 -3.352 -1.150; O 2.973 1.880 1.899; H 2.618 1.076 1.457; H 2.196 2.216 2.399; O -3.312 -0.119 2.321; H -3.455 -0.082 1.358; H -2.932 -1.019 2.472; O 1.282 -3.709 0.938; H 0.928 -4.606 0.847; H 0.540 -3.089 0.687; O 2.308 -2.016 2.914; H 2.006 -2.806 2.416; H 2.190 -1.306 2.242; O -0.421 3.415 -3.811; H -0.662 3.776 -4.677; H -0.780 2.496 -3.816; O -1.901 -2.496 2.623; H -1.439 -2.325 1.762; H -1.276 -2.129 3.282"}], "run_times": ["a search by a learned potential (OrbMol-v2, with a cheap continuum), with single points by B3LYP-D4 in C-PCM water in PySCF, 2 runs (3 to 13 atoms): 18 to 80 s each on 8 vCPUs (AMD EPYC, Intel Xeon).", "relaxation of the likeliest forms by B3LYP-D4 in C-PCM water, in PySCF, 4 runs (10 atoms): 228 to 496 s each on 8 vCPUs (AMD EPYC).", "a search by a learned potential (OrbMol-v2, with a cheap continuum), with single points and forces by B3LYP-D4 in C-PCM water in PySCF, 2 runs (13 atoms): 98 to 233 s each on 8 vCPUs (Intel Xeon).", "a search by a learned potential (OrbMol-v2, with a cheap continuum and a closed-shell stand-in for the centre), with single points and forces by B3LYP-D4 in C-PCM water in PySCF, 2 runs (13 atoms): 189 to 206 s each on 8 vCPUs (AMD EPYC, Intel Xeon).", "relaxation of the likeliest forms by B3LYP-D4 in C-PCM water, in PySCF (3 atoms): 17 s on 4 vCPUs (AMD EPYC).", "vibrations by B3LYP-D4 in C-PCM water, in PySCF, 5 runs (2 to 10 atoms): 5 to 380 s each on 4 vCPUs (AMD EPYC).", "def2-TZVPD single points in PySCF, in four functionals in SMD water, and in ωB97M-V also in C-PCM and a vacuum, 10 runs (2 to 10 atoms): 5 to 435 s each on 4 vCPUs (AMD EPYC).", "a search for forms with more bound waters by a learned potential (OrbMol-v2, with a cheap continuum), with single points by B3LYP-D4 in C-PCM water in PySCF (13 atoms): 33 s on 8 vCPUs (Intel Xeon).", "a search of outer waters by a learned potential (OrbMol-v2, with a cheap continuum), 3 runs (43 to 46 atoms): 485 to 678 s each on 32 vCPUs (AMD EPYC, Intel Xeon).", "relaxation with outer waters by B3LYP-D4 in C-PCM water, in PySCF, 6 runs (43 to 46 atoms): 1,029 to 2,176 s each on 16 vCPUs (AMD EPYC, Intel Xeon).", "a search of outer waters by a learned potential (OrbMol-v2, with a cheap continuum), with a closed-shell stand-in for the centre, 3 runs (43 to 46 atoms): 1,085 to 1,237 s each on 32 vCPUs (AMD EPYC).", "vibrations with outer waters by B3LYP-D4 in C-PCM water, in PySCF, 7 runs (43 to 46 atoms): 1,213 to 1,771 s each on 32 vCPUs (AMD EPYC, Intel Xeon).", "def2-TZVPD single points in PySCF, in three functionals in SMD water, 3 runs (43 to 46 atoms): 1,080 to 1,575 s each on 16 vCPUs (AMD EPYC, Intel Xeon).", "vibrations by B3LYP-D4 in C-PCM water, in PySCF (10 atoms): 136 s on 16 vCPUs (AMD EPYC).", "relaxation by B3LYP-D4 in C-PCM water, in PySCF (2 atoms): 17 s on 4 vCPUs (AMD EPYC)."]}